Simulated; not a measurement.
{"formula": "C10H10O2", "space_group": "P-1", "property": "orbital make-up of the electronic states", "method": {"name": "r²SCAN+rVV10, with Löwdin's projections of the states", "program": "our DFT code", "known_error": "In our tests on 61 crystals, our DFT code and VASP agreed within 0.05 eV on a centre and 1 point on a share nine times in ten, but another choice of orbitals often changes a share by 10 to 60% of itself, and typically moves a centre by 0.1 eV, or by 0.3 for an early metal's d and 0.7 for a metal's p."}, "notes": ["Our DFT code projects the states on free atoms' orbitals, made orthogonal by Löwdin's method, and our own script averages over energy, so counts and shares are approximate.", "A shell's centre is the mean energy of the middle 80% of its filled states, over all its element's atoms, and its marks are the means around their 10% and 90% points. Its count includes its share of the bonds, so a formally empty shell has one too.", "What a shell has below the lowest energy that is counted, as in the 2s bands of N, O and F, is left out, so its count can be short.", "Energies are from the valence-band top, and states are counted down to −12 eV. A shell may have gaps between its marks, so its centre is a mean and needn't be a level. Weight in a distant band can pull a mark far out, and the centre too.", "The shares of the highest filled and the lowest empty state are means over any states that are degenerate with them. Those within 0.3 eV can differ, since a flatter band nearby can outweigh that state.", "The rest of the states lies in shells that aren't named, such as most elements' outer s, or in no orbital, as between the atoms.", "The remaining notes are on the crystal's structure and ground state.", "In a crystal of molecules, the gap in r²SCAN+rVV10 was typically 35 to 45% narrower than by G₀W₀ in our tests."], "values": {"filled_shells": {"C 2p": {"electrons_per_atom": 2.8, "centre_eV": -4.86, "lower_mark_eV": -9.2, "upper_mark_eV": -1.1}, "H 1s": {"electrons_per_atom": 0.6, "centre_eV": -5.64, "lower_mark_eV": -9.7, "upper_mark_eV": -3.2}, "O 2p": {"electrons_per_atom": 4.7, "centre_eV": -4.12, "lower_mark_eV": -8.7, "upper_mark_eV": -0.7}}, "shares_within_0.3_eV_of_the_valence_band_top_percent": {"C 2p": 75, "O 2p": 24, "the rest": 1}, "shares_within_0.3_eV_of_the_conduction_band_bottom_percent": {"C 2p": 78, "O 2p": 16, "H 1s": 3, "the rest": 3}, "shares_of_the_highest_filled_state_percent": {"C 2p": 76, "O 2p": 23, "the rest": 1}, "shares_of_the_lowest_empty_state_percent": {"C 2p": 74, "O 2p": 19, "H 1s": 3, "the rest": 3}}, "structure": {"cell": {"a": 7.24, "b": 7.114, "c": 8.724, "alpha": 96.56, "beta": 96.43, "gamma": 116.12}, "sites": [["C", "2i", 0.0387, 0.247, 0.1933], ["C", "2i", 0.0502, 0.2584, 0.0407], ["C", "2i", 0.0772, 0.7586, 0.2369], ["C", "2i", 0.1133, 0.7622, 0.0809], ["C", "2i", 0.2101, 0.2722, 0.3102], ["C", "2i", 0.2325, 0.7759, 0.3568], ["C", "2i", 0.3067, 0.781, 0.051], ["C", "2i", 0.4215, 0.3189, 0.2717], ["C", "2i", 0.4225, 0.7969, 0.3233], ["C", "2i", 0.4603, 0.7995, 0.1697], ["H", "2i", 0.1044, 0.7841, 0.7623], ["H", "2i", 0.1132, 0.2521, 0.6225], ["H", "2i", 0.1958, 0.2857, 0.0025], ["H", "2i", 0.2012, 0.773, 0.4755], ["H", "2i", 0.3352, 0.7808, 0.9318], ["H", "2i", 0.4336, 0.17, 0.2578], ["H", "2i", 0.3909, 0.1857, 0.8549], ["H", "2i", 0.4521, 0.3865, 0.1661], ["H", "2i", 0.4578, 0.1909, 0.5836], ["H", "2i", 0.4588, 0.5708, 0.6294], ["O", "2i", 0.1083, 0.2616, 0.7352], ["O", "2i", 0.1835, 0.2522, 0.4465]], "relaxed_in": "r²SCAN+rVV10", "starting_structure": "a measured one from the Crystallography Open Database"}, "ground_state": {"method": "r²SCAN+rVV10", "program": "our DFT code", "energy_above_hull_meV_per_atom": 181, "magnetic_order": "none"}, "notes_on_the_results": {"notes": ["The remaining notes are on the crystal's structure and ground state.", "Its volume ends 8% smaller than in the measured structure from which it began. The calculation leaves out thermal and zero-point expansion."]}, "run_times": {"this_property": ["Our DFT code, r²SCAN+rVV10 single point with density of states (44 atoms, 48 k-points, 567-point k-mesh for the density of states): 87 s on 16 vCPUs (AMD EPYC)."]}}